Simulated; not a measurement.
{"formula": "TaNb2Pd", "space_group": "P4mm", "property": "Bader charges", "method": {"name": "r²SCAN, with Bader's analysis of the density", "program": "our DFT code", "known_error": "In our tests on over 100 crystals, our DFT code's and VASP's mean charges of an element differed by 0.01 e in the median, and by about 0.3 e at most, in perchlorates, where our DFT code's match a calculation with all the electrons."}, "notes": ["Sites are numbered by element in the order of the structure's list, and are given only where an element's atoms differ by 0.05 e or more.", "A Bader charge is not an oxidation state: in a salt it's usually smaller, and in an alloy it also counts how the atoms share the space.", "Our own script averages the atoms' charges, and gives any maximum of the density on a bond between two like atoms of a non-metal or metalloid to those atoms.", "Electrons between the atoms, as in an electride, count as an atom's unless the density has a maximum there.", "The values leave out spin–orbit coupling."], "values": {"mean_charges_e": {"Ta": 0.54, "Nb": 0.33, "Pd": -1.2}, "charges_of_unlike_sites_e": {"Nb1": 0.56, "Nb2": 0.11}, "mean_basin_volumes_Å3": {"Ta": 16.7, "Nb": 16.3, "Pd": 19.7}}, "structure": {"cell": {"a": 3.311, "c": 6.292}, "sites": [["Ta", "1a", 0, 0, 0], ["Nb", "1a", 0, 0, 0.4889], ["Nb", "1b", 0.5, 0.5, 0.2464], ["Pd", "1b", 0.5, 0.5, 0.7491]], "relaxed_in": "r²SCAN", "starting_structure": "a calculated one from the Alexandria database"}, "ground_state": {"method": "r²SCAN", "program": "our DFT code", "energy_above_hull_meV_per_atom": 82, "magnetic_order": "none"}, "run_times": {"this_property": ["Our DFT code, r²SCAN single point with Bader charges (4 atoms, 3,072 k-points): 37 s on 4 vCPUs (Intel Xeon)."]}}